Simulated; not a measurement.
{"formula": "Na2In2GeSe6", "space_group": "Cc", "property": "relaxed structure and ground state", "method": {"name": "PBEsol", "program": "VASP 6.6.1", "in_general": "The crystal is relaxed with density functional theory in VASP, a plane-wave PAW code, using PBEsol, a GGA functional, with spin. DFT starts from a learned potential's guess (PET-MAD or PET-OMat) where that lies near the starting structure, and from the starting structure too where the guess goes far. A few collinear magnetic orders are tried wherever a moment survives, and the relaxation keeps the starting symmetry unless such an order lowers it. All this is at 0 K, for perfectly ordered crystals, without zero-point energy, spin–orbit coupling, a Hubbard U or long-range dispersion forces. VASP gives the energies, forces and stresses, and our own optimiser moves the atoms and the cell, with the stress corrected for the finite cutoff."}, "structure": {"cell": {"a": 12.606, "b": 8.233, "c": 12.799, "beta": 108.79}, "sites": [["Na", "4a", 0, 0.0742, 0], ["Na", "4a", 0.2176, 0.2976, 0.6745], ["In", "4a", 0.0378, 0.4212, 0.3134], ["In", "4a", 0.352, 0.0621, 0.0086], ["Ge", "4a", 0.2922, 0.225, 0.2546], ["Se", "4a", 0.0181, 0.2762, 0.484], ["Se", "4a", 0.2084, -0.0013, 0.8125], ["Se", "4a", 0.2131, 0.2546, 0.062], ["Se", "4a", 0.253, 0.4586, 0.3454], ["Se", "4a", 0.415, 0.1977, 0.6265], ["Se", "4a", 0.4899, 0.2313, 0.301]], "relaxed_in": "PBEsol", "starting_structure": "a measured one from the Crystallography Open Database", "before_relaxation": {"space_group": "Cc", "cell": {"a": 12.707, "b": 8.116, "c": 12.76, "beta": 108.7}, "sites": [["Na", "4a", 0, 0.0736, 0], ["Na", "4a", 0.2173, 0.317, 0.6601], ["In", "4a", 0.0325, 0.4233, 0.3082], ["In", "4a", 0.3487, 0.0663, 0.0032], ["Ge", "4a", 0.2877, 0.2244, 0.2525], ["Se", "4a", 0.0147, 0.2762, 0.4789], ["Se", "4a", 0.208, 0.006, 0.8069], ["Se", "4a", 0.2128, 0.2582, 0.0606], ["Se", "4a", 0.2452, 0.4588, 0.341], ["Se", "4a", 0.4122, 0.1953, 0.6214], ["Se", "4a", 0.4817, 0.2344, 0.2987]]}}, "values": {"volume_Å3_per_atom": 28.58, "density_g_per_cm3": 4.34, "formation_energy_eV_per_atom": -0.653, "band_gap_eV": 1.34, "least_direct_gap_eV": 1.36, "magnetic_order": "none"}, "measured": ["Measured at an unlisted temperature: a = 12.707 Å, b = 8.116 Å, c = 12.760 Å and β = 108.70° (Zhou et al., Dalton Transactions, 2016; COD 7038848). The relaxed volume is 0.9% larger. In the measured cell, the relaxed fractional coordinates put every atom within 0.22 Å of its measured place."], "notes_on_the_results": {"notes": ["Relaxed Na₂In₂GeSe₆: space group Cc, 22 atoms in the primitive cell, 28.58 Å³ per atom, 4.34 g/cm³", "Neighbours: Na1 has 5 Se at 2.90 to 3.12 Å [distorted NaSe₅ trigonal bipyramid]. Na2 has 5 Se (4 at 2.87 to 3.05 and 1 at 3.73 Å) [1 more Se at 3.95 Å]. In1 and In2 have 4 Se at 2.57 to 2.63 Å [InSe₄ tetrahedron, angles 93 to 118°]. Ge has 4 Se at 2.35 to 2.38 Å [GeSe₄ tetrahedron, angles 103 to 119°]. Se1 and Se5 have 2 In at 2.57 to 2.59 Å (100 to 102° apart) and 2 Na at 2.87 to 2.91 Å. Se2 and Se3 have 1 Ge at 2.35 to 2.36 Å, 1 In at 2.61 to 2.63 Å (Ge–Se–In 97 to 102°) and 1 Na at 2.95 to 3.05 Å. Se4 has 1 Ge at 2.38 Å, 1 In at 2.63 Å and 2 Na at 2.90 and 3.12 Å. Se6 has 1 Ge at 2.37 Å, 1 In at 2.62 Å (Ge–Se–In 101°) and 2 Na at 2.98 and 3.73 Å. The shortest In–Ge distance is 3.72 Å, Na–Ge 3.76 Å and In–In 3.94 Å.", "DFT ends in this structure both from the starting structure and from a learned potential's guess.", "Formation energy: −0.653 eV per atom, from bcc Na (space group Im-3m), tetragonal In (space group I4/mmm), Ge (space group Fd-3m) and trigonal Se (space group P3_121).", "Magnetism: no moments survive from a start with parallel spins.", "Band gap (PBEsol): 1.34 eV, indirect, from a point near k = (0, 0.25, 0) to Γ. At their nearest, the two edges' k-points lie 0.19 Å⁻¹ apart. The least direct gap is 1.36 eV, at Γ. Here k is in the reciprocal axes of the conventional cell."]}, "run_times": {"this_calculation": ["The learned potential PET-MAD, first guess at the structure, which DFT may not use (22 atoms): 12 s on 4 vCPUs (AMD EPYC).", "VASP, PBEsol single point, 3 runs (22 atoms): from 83 s (15 k-points, spin-polarised, light settings) to 2.6 min (32 k-points) on 32 vCPUs, summing to 5.4 min.", "The learned potential PET-OMat, finite-difference Hessian to precondition DFT's relaxation, 2 runs (22 atoms): 13 to 14 s each on 4 vCPUs (AMD EPYC).", "VASP, PBEsol relaxation, 2 runs (22 atoms, 4 steps): 3.4 min (15 k-points) and 4.1 min (9 k-points) on 32 vCPUs (AMD EPYC).", "VASP, PBEsol single point with band energies (22 atoms, 18 k-points, bands at 64 k-points): 8.4 min on 32 vCPUs (AMD EPYC).", "Together these used 11 vCPU-hours."]}}